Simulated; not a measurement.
{"material": "amorphous SiO₂/largely crystalline HfO₂ with an oxide layer of 75% Th and 25% Al", "family": "dipole layers between amorphous silica and largely crystalline hafnia", "design": {"dopant": "Th", "codopant": "Al", "share": 25}, "added_cations_1e14_per_cm2": {"Al": 1.81, "Th": 5.44}, "method": "Learned potentials made this structure. NEP89 quenched the two films, and PET-MAD relaxed them, and then, with every mass set to 25 u, melted the middle of the stack at 5000 K, held it at 3200 K for 4.5 ps, cooled it to 1400 K in 9 ps and then to 100 K, and relaxed it. r²SCAN at 500 eV (PAW, Γ point, dipole correction) then relaxed it for up to 12 steps, towards 0.12 eV/Å. Atoms tagged 0 stayed where the potentials put them, and those tagged 2 moved as one body. The undoped stacks' and crystalline oxides' values were calculated beforehand in the DFT code, with the same PAW files. A threshold shift is the vacuum step of a blank, which is the same stack with a layer of HfO₂, less this stack's.", "check_against_measurements": "This method missed its check: for six elements, differences between mean shifts were 0.32 V off, where 0.25 was allowed and predicting no change gives 0.44. That supports a large change's direction, and not its size. The other quantities are unchecked. Measured with Al alone, in other stacks: +40 mV for each 10¹⁴/cm² (Suarez-Segovia et al., IEEE Electron Device Letters), and +0.12 V for 0.56 nm of its oxide (Zheng et al., IEEE Transactions on Electron Devices, 2022). No measured shift was compared for Th.", "limits": "There is no silicon channel, gate metal or fixed charge, and the layer was put at the interface by hand. The potentials have no explicit long-range electrostatics. PET-MAD's energies favour large dipoles more than r²SCAN's do, so it probably exaggerates differences between layers. The slab's free faces can set its gap. The melt's height is fixed by an assumed volume for each oxide, which the added thickness mostly repeats.", "note": "This is one small glass. Its step scatters from glass to glass by 0.6 to 1.2 V, depending on the layer, so only the mean of many is a prediction. A state's shares are as the DFT code divides it among the atoms, and another division would give other shares.", "zero_of_the_shifts": "The blank only adds HfO₂ to HfO₂, which should shift nothing, yet its vacuum step lies 0.26 ± 0.05 V from that of the stack with no layer, for an unknown cause. So the zero of these shifts is unsure by about that much, and those from the blank were mostly more negative than the measured ones. This layer's mean shift is negative from the blank and positive from the stack with no layer, so the calculation doesn't show which way it moves a threshold.", "threshold_shift_of_all_cells_V": {"mean": -0.252, "standard_error": 0.064, "cells": 127, "mean_from_the_stack_with_no_layer": 0.019}, "r2SCAN": {"vacuum_step_hafnia_less_silica_eV": -1.058, "slab_gap_eV": 4.175, "highest_filled_state_shares": {"O": 0.81, "Si": 0.01, "Hf": 0.01, "Th": 0.17, "Al": 0.0}, "lowest_empty_state_shares": {"O": 0.5, "Si": 0.01, "Hf": 0.32, "Th": 0.16, "Al": 0.0}, "threshold_shift_V": -0.56, "largest_force_left_eV_per_angstrom": 0.095, "dopants": {"Al": {"effective_coordination_number": 3.91, "oxygen_bond_angstrom": 1.764, "share_of_its_oxygens_on_Si": 0.29, "share_of_its_oxygens_on_Hf": 0.43}, "Th": {"effective_coordination_number": 5.42, "oxygen_bond_angstrom": 2.313, "share_of_its_oxygens_on_Si": 0.26, "share_of_its_oxygens_on_Hf": 0.67}}, "Si_O_Si_bridges": 43, "oxygens_on_one_Si": 10, "O_O_bonds": 0}, "structure_from_the_learned_potentials": {"cell_angstrom": [10.5, 10.5, 29.0], "elements": "O O O O Si O Si O O O O O Si O O Si Si Si O Si Si O O O Si O Si O O Si O O O Si O O O O O Si Si O O Si O O O O O Si Si O O O O O O Si Si O Si O O O Si Si O O Si O O Si O O Hf Hf O O O O O O O O O Hf Hf O Hf O Hf Hf Hf Hf O O Hf O Hf O O O O O O O O Hf Hf O Hf Hf Hf O O O Hf O O O O O O Hf O Hf O O O O O O Hf Hf O O O Hf O O O O Hf Hf O O O Th O Al O O O O O O Th Th O Th O O O Al Th O Th", "tags": "10110000110111101011100100001110110111110001000101110100000011100101001011211212112221121211122221221211121222221122222121121111121221211112221211111111111111111111111", "positions_angstrom": [[3.141, 8.52, 9.843], [8.443, 6.073, 7.726], [8.049, 3.306, 11.949], [7.291, 7.751, 11.495], [9.724, 2.888, 8.207], [2.887, 0.908, 7.912], [4.263, 3.494, 6.88], [10.034, 6.24, 5.716], [0.655, 9.084, 10.11], [3.803, 1.664, 12.611], [4.219, 4.968, 6.213], [9.421, 6.445, 10.286], [3.432, 1.824, 9.155], [5.192, 6.945, 10.249], [6.52, 6.922, 15.276], [7.697, 0.242, 5.737], [2.367, 1.606, 11.865], [8.454, 5.959, 6.093], [6.546, 2.206, 10.065], [2.238, 6.316, 12.114], [5.964, 6.897, 11.675], [3.634, 6.554, 8.074], [2.22, 6.694, 5.91], [6.183, 0.386, 11.938], [1.938, 1.7, 6.825], [7.77, 4.581, 5.502], [6.352, 8.117, 5.997], [4.83, 7.526, 5.852], [8.783, 5.693, 12.813], [5.964, 0.746, 10.39], [7.655, 4.523, 9.693], [3.028, 2.708, 6.124], [8.906, 8.843, 8.93], [8.882, 5.448, 9.144], [8.655, 2.882, 7.02], [9.062, 2.189, 9.561], [5.171, 7.498, 12.977], [2.96, 5.734, 13.413], [2.412, 2.206, 10.334], [7.876, 3.043, 10.338], [7.491, 9.409, 8.38], [9.236, 10.458, 5.293], [0.541, 7.594, 7.811], [2.063, 9.04, 10.965], [6.641, 9.567, 5.265], [3.904, 3.24, 8.472], [10.012, 4.357, 8.842], [6.818, 10.025, 9.714], [6.643, 8.289, 7.579], [3.696, 6.985, 9.648], [7.55, 4.672, 12.741], [2.15, 10.478, 11.647], [7.672, 0.173, 7.371], [9.868, 8.004, 12.524], [0.144, 10.117, 7.578], [0.609, 8.67, 5.41], [5.844, 3.1, 6.709], [0.024, 8.908, 8.659], [0.727, 7.261, 6.21], [7.322, 1.73, 5.185], [9.8, 6.538, 11.881], [2.146, 7.954, 12.161], [2.855, 5.985, 10.629], [1.306, 0.767, 5.653], [0.179, 10.134, 5.948], [5.847, 8.06, 14.382], [0.671, 2.4, 7.626], [7.284, 4.246, 14.271], [3.73, 6.478, 6.477], [7.495, 7.1, 5.451], [4.502, 0.787, 9.778], [7.357, 3.101, 6.091], [10.216, 5.154, 20.151], [4.77, 3.284, 18.068], [7.4, 6.938, 23.387], [6.007, 3.552, 19.634], [0.034, 6.737, 18.008], [8.548, 1.688, 23.815], [2.3, 1.59, 19.98], [8.874, 3.439, 22.002], [6.5, 8.597, 18.296], [4.977, 8.637, 20.224], [3.298, 5.184, 23.812], [0.901, 3.435, 21.809], [0.862, 8.687, 23.768], [3.501, 1.697, 18.415], [1.049, 3.467, 19.631], [8.55, 8.686, 23.815], [8.954, 1.824, 18.318], [6.149, 3.44, 21.802], [6.763, 5.07, 16.08], [0.5, 10.287, 16.28], [1.058, 6.938, 19.722], [7.401, 3.438, 23.388], [3.304, 8.691, 23.811], [6.108, 8.689, 23.756], [4.74, 8.69, 22.282], [1.742, 8.659, 15.991], [9.992, 8.688, 22.293], [3.303, 1.688, 23.811], [9.696, 8.639, 16.085], [3.62, 3.438, 21.994], [7.964, 3.418, 16.853], [2.241, 5.331, 19.414], [8.999, 0.897, 16.513], [3.624, 6.939, 22.002], [2.289, 3.262, 17.988], [4.74, 1.69, 22.281], [7.404, 10.437, 23.388], [0.859, 1.69, 23.77], [9.991, 1.689, 22.294], [2.153, 3.437, 23.392], [5.957, 10.281, 19.553], [5.079, 1.679, 20.061], [8.873, 6.941, 21.997], [6.103, 5.189, 23.759], [2.153, 6.938, 23.393], [6.15, 6.937, 21.8], [0.902, 6.941, 21.808], [7.776, 0.331, 19.091], [3.623, 10.441, 21.995], [5.006, 5.189, 20.204], [8.654, 5.944, 16.607], [2.158, 10.438, 23.393], [8.989, 0.715, 13.294], [5.984, 6.929, 19.5], [10.25, 1.714, 20.068], [8.04, 6.779, 19.408], [2.184, 0.274, 17.629], [0.856, 5.192, 23.76], [6.535, 1.708, 14.866], [8.546, 5.191, 23.811], [4.737, 5.188, 22.284], [3.521, 4.951, 17.76], [6.107, 1.691, 23.755], [7.933, 3.299, 19.447], [6.588, 5.201, 18.213], [8.772, 5.02, 18.47], [2.168, 8.605, 19.273], [8.876, 10.438, 22.002], [0.902, 10.437, 21.812], [6.151, 10.437, 21.802], [1.124, 10.366, 19.694], [9.987, 5.191, 22.287], [4.737, 4.972, 15.96], [10.232, 8.674, 20.155], [6.264, 5.33, 12.045], [8.33, 9.586, 12.159], [0.699, 1.377, 15.161], [3.324, 4.892, 14.886], [4.672, 8.924, 15.177], [1.26, 2.383, 12.703], [0.123, 4.16, 14.876], [2.315, 5.708, 16.253], [10.208, 3.514, 18.145], [10.289, 10.415, 18.224], [8.774, 2.311, 14.818], [0.186, 6.432, 15.672], [4.768, 0.136, 17.953], [3.573, 8.732, 17.231], [4.332, 6.8, 18.159], [0.712, 5.78, 12.124], [6.842, 9.278, 13.942], [1.332, 2.866, 14.403], [5.111, 0.603, 13.97], [2.938, 3.223, 14.911], [8.75, 8.575, 18.137]]}, "structure_after_r2SCAN": {"cell_angstrom": [10.5, 10.5, 29.0], "elements": "O O O O Si O Si O O O O O Si O O Si Si Si O Si Si O O O Si O Si O O Si O O O Si O O O O O Si Si O O Si O O O O O Si Si O O O O O O Si Si O Si O O O Si Si O O Si O O Si O O Hf Hf O O O O O O O O O Hf Hf O Hf O Hf Hf Hf Hf O O Hf O Hf O O O O O O O O Hf Hf O Hf Hf Hf O O O Hf O O O O O O Hf O Hf O O O O O O Hf Hf O O O Hf O O O O Hf Hf O O O Th O Al O O O O O O Th Th O Th O O O Al Th O Th", "tags": "10110000110111101011100100001110110111110001000101110100000011100101001011211212112221121211122221221211121222221122222121121111121221211112221211111111111111111111111", "positions_angstrom": [[3.214, 8.406, 9.925], [8.443, 6.073, 7.726], [8.187, 3.256, 11.885], [7.194, 7.488, 11.426], [9.724, 2.888, 8.207], [2.887, 0.908, 7.912], [4.263, 3.494, 6.88], [10.034, 6.24, 5.716], [0.729, 9.078, 10.082], [3.785, 1.777, 12.478], [4.219, 4.968, 6.213], [9.347, 6.365, 10.31], [3.411, 1.825, 9.141], [5.147, 6.613, 10.148], [6.055, 6.597, 15.143], [7.697, 0.242, 5.737], [2.35, 1.508, 11.799], [8.454, 5.959, 6.093], [6.566, 2.108, 10.165], [2.131, 6.165, 12.087], [5.876, 6.623, 11.579], [3.634, 6.554, 8.074], [2.22, 6.694, 5.91], [5.964, 0.213, 11.942], [1.938, 1.7, 6.825], [7.77, 4.581, 5.502], [6.352, 8.117, 5.997], [4.83, 7.526, 5.852], [8.686, 5.641, 12.91], [5.899, 0.676, 10.416], [7.624, 4.42, 9.614], [3.028, 2.708, 6.124], [8.908, 8.849, 8.95], [8.837, 5.4, 9.132], [8.655, 2.882, 7.02], [9.072, 2.134, 9.514], [4.959, 7.247, 12.773], [2.851, 5.42, 13.312], [2.316, 2.107, 10.277], [7.898, 2.965, 10.306], [7.491, 9.409, 8.38], [9.236, 10.458, 5.293], [0.541, 7.594, 7.811], [2.095, 8.926, 10.992], [6.641, 9.567, 5.265], [3.904, 3.24, 8.472], [10.012, 4.357, 8.842], [6.784, 9.974, 9.723], [6.643, 8.289, 7.579], [3.644, 6.851, 9.652], [7.534, 4.517, 12.708], [2.359, 10.338, 11.696], [7.672, 0.173, 7.371], [9.761, 7.948, 12.49], [0.144, 10.117, 7.578], [0.609, 8.67, 5.41], [5.844, 3.1, 6.709], [0.024, 8.908, 8.659], [0.727, 7.261, 6.21], [7.322, 1.73, 5.185], [9.688, 6.471, 11.904], [2.067, 7.807, 12.167], [2.702, 5.883, 10.576], [1.306, 0.767, 5.653], [0.179, 10.134, 5.948], [5.495, 7.795, 14.238], [0.671, 2.4, 7.626], [7.166, 3.983, 14.164], [3.73, 6.478, 6.477], [7.495, 7.1, 5.451], [4.482, 0.784, 9.733], [7.357, 3.101, 6.091], [9.887, 4.385, 19.956], [4.44, 2.512, 17.829], [7.06, 6.131, 23.199], [5.642, 2.778, 19.416], [-0.239, 5.994, 17.804], [8.208, 0.882, 23.627], [1.95, 0.801, 19.77], [8.534, 2.633, 21.814], [6.13, 7.811, 18.128], [4.607, 7.86, 20.052], [2.958, 4.378, 23.624], [0.56, 2.629, 21.621], [0.521, 7.881, 23.58], [3.152, 0.935, 18.216], [0.734, 2.737, 19.443], [8.209, 7.88, 23.627], [8.686, 0.969, 18.314], [5.809, 2.634, 21.614], [6.448, 4.731, 15.921], [0.166, 9.691, 16.095], [0.741, 6.165, 19.535], [7.06, 2.632, 23.2], [2.964, 7.885, 23.623], [5.768, 7.883, 23.568], [4.4, 7.884, 22.094], [1.347, 7.95, 15.763], [9.652, 7.882, 22.105], [2.963, 0.882, 23.623], [9.339, 8.069, 15.888], [3.279, 2.632, 21.806], [7.744, 3.174, 16.584], [1.907, 4.553, 19.23], [8.769, 0.382, 16.4], [3.284, 6.132, 21.814], [1.955, 2.522, 17.801], [4.399, 0.884, 22.094], [7.063, 9.63, 23.2], [0.519, 0.883, 23.582], [9.651, 0.883, 22.106], [1.813, 2.63, 23.204], [5.583, 9.486, 19.365], [4.722, 0.904, 19.859], [8.532, 6.135, 21.809], [5.763, 4.382, 23.571], [1.813, 6.132, 23.205], [5.81, 6.13, 21.612], [0.562, 6.134, 21.62], [7.424, -0.504, 18.922], [3.283, 9.634, 21.807], [4.64, 4.39, 20.018], [8.226, 5.664, 16.563], [1.818, 9.631, 23.206], [8.804, 0.542, 13.161], [5.63, 6.147, 19.34], [9.921, 0.887, 19.947], [7.695, 6.018, 19.265], [1.861, -0.475, 17.378], [0.515, 4.386, 23.572], [6.257, 1.44, 14.802], [8.206, 4.384, 23.624], [4.397, 4.381, 22.096], [3.194, 4.209, 17.536], [5.767, 0.884, 23.567], [7.555, 2.501, 19.162], [6.212, 4.5, 18.046], [8.441, 4.295, 18.223], [1.844, 7.833, 19.045], [8.536, 9.632, 21.814], [0.562, 9.631, 21.625], [5.811, 9.631, 21.614], [0.806, 9.549, 19.523], [9.647, 4.385, 22.1], [4.474, 4.419, 15.786], [9.918, 7.877, 19.97], [6.225, 5.083, 11.981], [8.045, 9.38, 12.17], [0.503, 0.828, 15.056], [3.077, 4.429, 14.713], [4.251, 8.594, 14.968], [1.13, 2.063, 12.637], [-0.119, 3.652, 14.788], [2.06, 5.189, 16.085], [9.859, 2.701, 18.01], [9.97, 9.639, 18.056], [8.518, 1.968, 14.8], [-0.091, 5.968, 15.458], [4.402, -0.649, 17.773], [3.231, 7.961, 16.981], [3.965, 6.054, 18.006], [0.581, 5.685, 12.194], [6.526, 9.014, 13.912], [1.088, 2.353, 14.368], [4.766, 0.435, 13.91], [2.691, 2.75, 14.879], [8.38, 7.776, 17.93]]}, "run_times": ["melt and quench of 2 cells with the learned potential PET-MAD, 64 runs (167 atoms): 3,600 to 5,682 s each on 4 vCPUs (AMD EPYC).", "r²SCAN relaxation, 127 runs (167 atoms): 162 to 1,112 s each on 16 vCPUs (AMD EPYC, Intel Xeon).", "HSE06 single point, 4 runs (167 atoms): 688 to 862 s each on 16 vCPUs (AMD EPYC, Intel Xeon)."]}